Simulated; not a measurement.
{"formula": "KH3Se2O6", "space_group": "Pbcn", "property": "relaxed structure and ground state", "method": {"name": "r²SCAN+D4", "program": "dft", "in_general": "The crystal is relaxed with density functional theory in a plane-wave PAW code, using r²SCAN+D4, with spin. That is r²SCAN, a meta-GGA functional, with the D4 correction for dispersion forces. DFT starts from a learned potential's guess (PET-MAD or PET-OMat) where that lies near the starting structure, and from the starting structure too where the guess goes far. A few collinear magnetic orders are tried wherever a moment survives, and the relaxation keeps the starting symmetry unless such an order lowers it. All this is at 0 K, for perfectly ordered crystals, without zero-point energy, spin–orbit coupling or a Hubbard U. D4 adds an attraction between pairs of atoms, whose strength goes by their elements, their numbers of neighbours and their estimated charges, and a term for triples. For many elements the pairs' strength can change abruptly with the number of neighbours, which put steps of up to 40 meV per atom in the energies of their measured crystals as we scaled the cells. Such steps turned up with Be, Na, Mg, K, Ca, Cr, Mn, Fe, Co, Ni, Rb, Sr, Tc, Ru, Pd, In, Sn, Cs, Ba, Eu, Re, Os, Tl and Pb, though seldom with some of them. Smaller ones, of up to about 7 meV per atom, also turned up with some of the other elements, most often Mo and W.", "caveats": ["In the real crystal, the H of each of the shortest hydrogen bonds lies in one of two places at random. Here it lies midway between them."]}, "notes": ["The dispersion term of r²SCAN+D4 can change abruptly with an atom's number of neighbours. As we scaled measured crystals' cells, this put steps of up to 12 meV per atom in the energies of some with K. We didn't check this crystal or its elements' references for such a step. One could make its cell and energy wrong."], "structure": {"cell": {"a": 15.984, "b": 6.135, "c": 6.282}, "sites": [["K", "4c", 0, 0.1836, 0.25], ["H", "4c", 0, 0.6204, 0.25], ["H", "8d", 0.174, 0.0652, 0.5357], ["Se", "8d", 0.15, 0.3178, 0.7969], ["O", "8d", 0.0638, 0.3894, 0.6463], ["O", "8d", 0.1116, 0.1087, 0.9346], ["O", "8d", 0.209, 0.1874, 0.5973]], "relaxed_in": "r²SCAN+D4", "starting_structure": "a calculated one from the Materials Project", "before_relaxation": {"space_group": "Pbcn", "cell": {"a": 16.252, "b": 6.403, "c": 6.478}, "sites": [["K", "4c", 0, 0.1886, 0.25], ["H", "4c", 0, 0.6233, 0.25], ["H", "8d", 0.172, 0.0585, 0.531], ["Se", "8d", 0.1502, 0.308, 0.7908], ["O", "8d", 0.0634, 0.3866, 0.6491], ["O", "8d", 0.1112, 0.1091, 0.9328], ["O", "8d", 0.2069, 0.1785, 0.5914]]}}, "values": {"volume_Å3_per_atom": 12.83, "density_g_per_cm3": 3.19, "formation_energy_eV_per_atom": -1.119, "band_gap_eV": 5.1, "least_direct_gap_eV": 5.1, "magnetic_order": "none"}, "notes_on_the_results": {"notes": ["Relaxed KH₃Se₂O₆: space group Pbcn, 48 atoms in the primitive cell, 12.83 Å³ per atom, 3.19 g/cm³", "Neighbours: K has 8 O at 2.70 to 2.97 Å. H1 has 2 O at 1.21 Å (174° apart). H2 has 1 O at 1.01 Å, and faces 1 O at 1.59 Å (O–H···O 174°). Se has 3 O (1 at 1.66, 1 at 1.73 and 1 at 1.76 Å) [SeO₃ trigonal pyramid]. O1 has 1 H at 1.21 Å, 1 Se at 1.73 Å and 2 K at 2.89 and 2.97 Å. O2 has 1 H at 1.59 Å on another atom, 1 Se at 1.66 Å and 2 K at 2.70 and 2.78 Å. O3 has 1 H at 1.01 Å and 1 Se at 1.76 Å. The shortest K–K distance is 3.87 Å.", "The strongest bonds, judged by their lengths, form layers, and the shortest contact between those is Se–O at 2.94 Å.", "Formation energy: −1.119 eV per atom, from bcc K (space group Im-3m), H₂ molecules, trigonal Se (space group P3_121) and O₂ molecules.", "Magnetism: no moments survive from a start with parallel spins.", "Band gap (r²SCAN+D4): 5.10 eV, direct, at Γ."]}, "run_times": {"this_calculation": ["The learned potential PET-MAD, first guess at the structure, which DFT may not use (48 atoms): 16 s on 4 vCPUs (AMD EPYC).", "r²SCAN+D4 single point (48 atoms, 18 k-points, spin-polarised): 20 s on 16 vCPUs (Intel Xeon).", "r²SCAN+D4 relaxation, 2 runs (48 atoms): 11 s (60 k-points, 2 steps) and 30 s (18 k-points, 10 steps) on 16 vCPUs.", "r²SCAN+D4 single point with band energies, 2 runs (48 atoms, 18 k-points): 14 s (bands at 48 k-points) and 14 s (bands at 4 k-points) on 16 vCPUs (AMD EPYC).", "Together these used 25 vCPU-minutes."]}}